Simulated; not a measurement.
{"formula": "CoInPaS3", "space_group": "Cmcm", "property": "band gap", "method": {"name": "HSE06, without phonons or spin–orbit coupling", "program": "The DFT code, with its own PAW data", "known_error": "We have no test on such magnets, and in our tests on four magnetic dioxides of actinides HSE06 missed the measured gap by 0.3 eV on average."}, "notes": ["HSE06 can open a false gap in a magnetic chalcogenide, pnictide or intermetallic compound of V, Cr, Fe, Co or Ni that is really a metal, or make a real gap far too wide: in one of our tests three times the measured one.", "HSE06 with spin–orbit coupling isn't set up here for magnets.", "Spin–orbit coupling, which is left out, splits a partly filled f shell, and may change this gap markedly.", "The remaining notes are on the crystal's structure and ground state.", "Few compounds of Pa have been made, so a missing competing phase is likelier than usual.", "A partly filled 5f shell has several states in r²SCAN, and a calculation can end in one that is up to 0.1 eV per atom above the lowest, with another gap and another ranking of the magnetic orders. In our tests, r²SCAN's volumes for metals with moments on uranium, plutonium or americium ran from 6% too small to 15% too large.", "The ground state's moments on protactinium are the spins alone, without the orbital moments that spin–orbit coupling brings. The real moments on protactinium, and their order, may be quite different, and in many such metals they vanish.", "DFT can miss strong correlation in the 5f bands of protactinium, so the real states at the Fermi level may be quite different.", "Without a U, r²SCAN can turn an insulating sulfide or selenide with moments into a metal, as r²SCAN did GaV₄S₈ in our tests, though most such metals had no gap in HSE06 either.", "r²SCAN can give a metal moments that are too large, or that the real one lacks, and can choose the wrong order.", "r²SCAN puts the magnetic metals Cr, Fe and Co too low in energy beside many of their compounds, so this crystal's energy above the hull may be too high."], "caution": "The crystal's structure or ground state is in some doubt; see the notes after the results.", "values": {"band_gap_eV": 0.84, "gap_type": null, "least_direct_gap_eV": null, "band_gap_with_spin_orbit_eV": null}, "structure": {"cell": {"a": 3.755, "b": 14.629, "c": 10.053}, "sites": [["Co", "4c", 0, 0.4675, 0.25], ["In", "4c", 0, 0.7521, 0.25], ["Pa", "4a", 0, 0, 0], ["S", "4c", 0, 0.0639, 0.25], ["S", "8f", 0, 0.374, 0.0687]], "relaxed_in": "r²SCAN", "starting_structure": "a calculated one from the Alexandria database"}, "ground_state": {"method": "r²SCAN", "program": "dft", "energy_above_hull_meV_per_atom": 77, "band_gap_eV": 0.0, "band_gap_with_spin_orbit_eV": 0.0, "magnetic_order": "ferrimagnetic", "kind_of_order_is_decided_in_this_method": false}, "notes_on_the_results": {"notes": ["By itself the majority spin has a gap of 2.36 eV, and the minority spin one of 0.84.", "The band edges were sought over the whole zone, but the least direct gap wasn't.", "HSE06's state is the lowest that the DFT code found in a search among other orbitals, spin states and valences, in the ground state's cell and magnetic order.", "It lies 1.3 meV per atom below the state that HSE06 reaches without a search, which has no gap.", "So the result hangs on a very small difference in energy.", "Its electrons have less symmetry than the structure, which wasn't relaxed in that state.", "A distortion would probably widen the gap.", "The search can miss a lower state, and doesn't try orders of the charges or orbitals that need a larger cell.", "The gap is from a k-mesh of 81 points, and changes by under 1% on one of 192.", "The structure was relaxed as a metal's, since r²SCAN leaves it no gap.", "The remaining notes are on the crystal's structure and ground state.", "The magnetic order is undecided, since the lowest states are too close to rank with confidence."]}, "run_times": {"this_property": ["HSE06 single point (12 atoms, 81 k-points, spin-polarised): 2.6 min on 16 vCPUs (Intel Xeon).", "HSE06 search for a lower state of the electrons (12 atoms, 81 k-points, spin-polarised): 45 min on 16 vCPUs (Intel Xeon).", "HSE06 single point with a search for the band edges (12 atoms, 81 k-points, spin-polarised): 73 s on 16 vCPUs (Intel Xeon).", "HSE06 single point with a search for the band edges, on a denser k-mesh (12 atoms, 192 k-points, spin-polarised): 4.1 min on 16 vCPUs (Intel Xeon).", "Together these used 14 vCPU-hours."]}}